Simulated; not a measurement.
{"formula": "Bi2MgSnO6", "space_group": "R3", "property": "elastic stiffness", "method": {"name": "r²SCAN, from the stresses under strains of about 1% with the atoms relaxed, at 0 K", "program": "dft", "known_error": "In our tests of r²SCAN on semiconductors and insulators without moments, the bulk modulus was typically 6% from the measured one (167 crystals), and the shear modulus 4%, mostly too high (57)."}, "notes": ["The constants are the independent ones, in Voigt's notation, with x along a and y in the plane of a and b.", "The first three moduli are a polycrystal's, as Hill's means of Reuss's and Voigt's bounds, and they give the sound speeds and the Debye temperature. The hydrostatic bulk modulus is a single crystal's, in the limit of zero pressure. The minimum conductivity is Cahill's estimate of what vibrations alone would carry in the same solid fully disordered, at high temperature, and isn't the crystal's.", "An elastically stable crystal can still have unstable vibrations.", "The values leave out spin–orbit coupling.", "The remaining notes are on the crystal's structure and ground state.", "With spin–orbit coupling a gap in r²SCAN is usually too narrow, so it needn't be nearer the real one than the gap without."], "structure": {"cell": {"a": 5.7, "c": 14.234}, "sites": [["Bi", "3a", 0, 0, 0], ["Bi", "3a", 0, 0, 0.5003], ["Mg", "3a", 0, 0, 0.2188], ["Sn", "3a", 0, 0, 0.7154], ["O", "9b", 0.1027, 0.3617, 0.2823], ["O", "9b", 0.1046, 0.7502, 0.7821]], "relaxed_in": "r²SCAN", "starting_structure": "a calculated one, made by putting other elements into a structure from the Materials Project or the Crystallography Open Database and relaxing it with the learned potential PET-OMat"}, "values": {"bulk_modulus_GPa": 92.9, "shear_modulus_GPa": 43.8, "young_modulus_GPa": 114, "poisson_ratio": 0.3, "elastically_stable": true, "elastic_constants_GPa": {"C11": 195, "C12": 101, "C13": 34.5, "C33": 140, "C44": 41.4, "C14": 20.7, "C15": -3.3}, "density_g_per_cm3": 8.17, "hydrostatic_bulk_modulus_GPa": 89.2, "bulk_modulus_bounds_GPa": [89.2, 96.5], "shear_modulus_bounds_GPa": [37.7, 49.9], "universal_anisotropy_index": 1.7, "bulk_over_shear_modulus": 2.12, "young_moduli_along_x_y_z_GPa": [115, 115, 132], "linear_compressibilities_along_x_y_z_per_TPa": [2.71, 2.71, 5.8], "longitudinal_sound_speed_km_per_s": 4.3, "transverse_sound_speed_km_per_s": 2.31, "mean_sound_speed_km_per_s": 2.58, "debye_temperature_K": 324, "minimum_lattice_thermal_conductivity_W_per_m_K": 0.88}, "ground_state": {"method": "r²SCAN", "program": "dft", "energy_above_hull_meV_per_atom": 31, "magnetic_order": "none"}, "notes_on_the_results": {"notes": ["The remaining notes are on the crystal's structure and ground state.", "Without spin–orbit coupling, a wide gap in r²SCAN of an oxide of Bi is typically within about 10% of the measured edge of absorption."]}, "run_times": {"this_property": ["r²SCAN relaxation in a fixed cell for the elastic constants, 4 runs (10 atoms, 5×5×5 k-mesh): from 15 s (5 steps) to 18 s (6 steps) on 16 vCPUs (AMD EPYC), summing to 64 s.", "r²SCAN relaxation in a fixed cell for the elastic constants (10 atoms, 5×5×5 k-mesh, 1 step): 11 s on 4 vCPUs (AMD EPYC).", "Together these used 18 vCPU-minutes."]}}